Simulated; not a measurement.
{"formula": "Pt2AgB", "space_group": "R-3m", "property": "optical response and colour of a metal", "method": {"name": "r²SCAN", "program": "dft", "known_error": "In our tests on 21 metals, its reflectance near 633 nm missed the measured one by 4 percentage points in the median, but by 19 to 28 in copper, TiN and AuAl₂, and in an earlier test by 38 in VN."}, "notes": ["The spectrum is that of independent particles, without local fields or spin–orbit coupling. The free electrons' damping isn't calculated, but taken as 0.1 eV. The transitions between bands are smeared by 0.1 eV, and their lifetimes, which would smooth peaks and dips, are left out.", "A reflectance is a flat surface's at normal incidence, and the colour is that of its mirror reflection in daylight. They and ε are means over polarisations. The film is free-standing and has that mean ε, and the sunlight is AM1.5G. The sphere is far smaller than the wavelength, and a value for a range is a mean over photon energy.", "r²SCAN puts the filled d bands of Ag too high, so any transitions from them begin too low, in a true metal by some tenths of an eV.", "The lowest plasmon is taken as the first energy at which ε₁ rises through zero with an ε₂ under 2, or under 5 if that zero is sharp. The strongest peak of energy loss can lie far higher. Over 8 eV ε₁ often grazes zero, so the plasmon can be many eV wide, and another zero could have counted. Its energy hasn't been tested against measurement."], "structure": {"cell": {"a": 3.143, "c": 20.185}, "sites": [["Pt", "6c", 0, 0, 0.2237], ["Ag", "3a", 0, 0, 0], ["B", "3b", 0, 0, 0.5]], "relaxed_in": "r²SCAN", "starting_structure": "a calculated one from the Alexandria database"}, "values": {"unscreened_plasma_energy_of_free_electrons_eV": 4.97, "polarisation_of_plasmon_and_onset": "none, as they are those of the mean ε", "lowest_plasmon_eV": 19.05, "interband_onset_eV": null, "reflectance_percent": {"450 nm": 41, "550 nm": 48, "633 nm": 61, "650 nm": 62}, "permittivity_at_633_nm": {"ε1": -7.4, "ε2": 15}, "interband_ε2": {"0.5 eV": 13, "0.75 eV": 26, "1 eV": 41, "1.25 eV": 30, "1.5 eV": 26, "2 eV": 14, "3 eV": 10, "5 eV": 7.4}, "plasmonic_quality_−ε1/ε2_at_633_nm": 0.49, "colour_CIELAB": {"L*": 76, "a*": 6, "b*": 9, "C*": 11}, "sunlight_absorbed_by_an_opaque_piece_percent": 42, "daylight_through_a_10_nm_film_percent": 35, "width_of_hyperbolic_range_eV": 0.0, "absorption_of_a_small_sphere_in_water_um2_per_um3": {"400 to 700 nm": 21, "700 to 1350 nm": 4.6}, "mean_interband_ε2_from_800_to_2500_nm": 29}, "ground_state": {"method": "r²SCAN", "program": "dft", "energy_above_hull_meV_per_atom": 90, "magnetic_order": "none"}, "notes_on_the_results": {"notes": ["The free electrons' plasma energy is 4.97 eV (4.9 across c and 5.1 along c). The mean ε₁ first rises through zero at 0.80 eV, but with an ε₂ of 34 that is too damped to count as a plasmon. The lowest zero that is sharp, or has little loss, is the plasmon at 19.05 eV.", "Up to 8 eV, the mean ε₂ of the transitions between bands has a local peak of 41 at 1.0 eV. It is already over 1 at 0.3 eV, the lowest energy that is looked at, so no onset is given. A clear window, in which it stays under 1 just above the plasmon, is looked for only where the plasmon lies under 5 eV.", "At 633 nm, depending on the polarisation, it reflects 63% across c and 56% along c, a contrast of 7 points.", "The absorption of a small sphere of it in water has no strong, clear peak between 0.5 and 5 eV, but rises to 52 μm² per μm³ by 5 eV. The sphere's plasmon needs ε₁ near −3.5 and a small ε₂.", "From 5.84 eV to 6.67 eV, ε₁ is negative for one polarisation and positive for another, and that is the widest of several such stretches. But to count as hyperbolic it has to be larger in size than ε₂ in both, and no such range is 0.05 eV wide. Within that stretch it comes nearest at 6.23 eV, where ε is −1.2 + 7.6i across c and 1.3 + 8.4i along c.", "The remaining notes are on the crystal's structure and ground state.", "Another structure of this formula, one from Alexandria in space group Cmcm, lies 90 meV per atom below the crystal."]}, "run_times": {"this_property": ["r²SCAN single point with independent-particle optics (4 atoms, 1,323 k-points, 59 bands, k·p interpolation between the k-points): 42 s on 4 vCPUs (Intel Xeon)."]}}